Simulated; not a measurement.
{"formula": "Na5NpS5", "space_group": "C2/m", "property": "orbital make-up of the electronic states", "method": {"name": "r²SCAN, with Löwdin's projections of the states", "program": "our DFT code", "known_error": "In our tests on 61 crystals, our DFT code and VASP agreed within 0.05 eV on a centre and 1 point on a share nine times in ten, but another choice of orbitals often changes a share by 10 to 60% of itself, and typically moves a centre by 0.1 eV, or by 0.3 for an early metal's d and 0.7 for a metal's p."}, "notes": ["Our DFT code projects the states on free atoms' orbitals, made orthogonal by Löwdin's method, and our own script averages over energy, so counts and shares are approximate.", "A shell's centre is the mean energy of the middle 80% of its filled states, over all its element's atoms, and its marks are the means around their 10% and 90% points. Its count includes its share of the bonds, so a formally empty shell has one too.", "Energies are from the valence-band top, and states are counted down to −12 eV, or −17 for Np 6d and S 3p. A shell may have gaps between its marks, so its centre is a mean and needn't be a level. Weight in a distant band can pull a mark far out, and the centre too.", "In reality the 5f states of Np are much changed by spin–orbit coupling and by correlation, which are left out, so their figures are only a rough guide.", "The shares of the highest filled and the lowest empty state are means over any states that are degenerate with them. Those within 0.3 eV can differ, since a flatter band nearby can outweigh that state.", "The rest of the states lies in shells that aren't named, such as most elements' outer s, or in no orbital, as between the atoms. Most metals' empty p shells aren't projected on, so their neighbours' counts and shares take in part of that weight.", "The d shell of Np is wide enough to take in part of the neighbours' states, so its weight in the filled states can be too high.", "The remaining notes are on the crystal's structure and ground state.", "A partly filled 5f shell has several states in r²SCAN, and a calculation can end in one that is up to 0.1 eV per atom above the lowest, with another gap and another ranking of the magnetic orders.", "The ground state's moments on neptunium are the spins alone, without the orbital moments that spin–orbit coupling brings. The real moments on neptunium, and their order, may be quite different, or they may vanish.", "r²SCAN puts the filled 5f levels of neptunium too high and the empty ones too low, so the real gap may be much wider than r²SCAN's.", "With spin–orbit coupling a gap in r²SCAN is usually too narrow, so it needn't be nearer the real one than the gap without.", "r²SCAN can choose the wrong magnetic order, or give one to a crystal that really has none."], "structure": {"cell": {"a": 13.022, "b": 5.505, "c": 7.863, "beta": 108.57}, "sites": [["Na", "2a", 0, 0, 0], ["Na", "4i", 0.3091, 0, 0.1786], ["Na", "4i", 0.3202, 0, 0.64], ["Np", "2c", 0, 0, 0.5], ["S", "2d", 0, 0.5, 0.5], ["S", "4i", 0.1418, 0, 0.3329], ["S", "4i", 0.1532, 0, 0.8108]], "relaxed_in": "r²SCAN", "starting_structure": "a calculated one from the Open Quantum Materials Database"}, "values": {"filled_shells": {"Np 6d": {"electrons_per_atom": 2.6, "centre_eV": null, "lower_mark_eV": null, "upper_mark_eV": -1.7}, "Np 5f": {"electrons_per_atom": 3.9, "centre_eV": -0.99, "lower_mark_eV": -1.8, "upper_mark_eV": -0.2}, "S 3p": {"electrons_per_atom": 4.9, "centre_eV": -1.61, "lower_mark_eV": -2.7, "upper_mark_eV": -0.5}}, "shares_within_0.3_eV_of_the_valence_band_top_percent": {"Np 5f": 56, "S 3p": 42, "the rest": 2}, "shares_within_0.3_eV_of_the_conduction_band_bottom_percent": {"Np 5f": 69, "S 3p": 27, "the rest": 4}, "shares_of_the_highest_filled_state_percent": {"Np 5f": 52, "S 3p": 46, "the rest": 2}, "shares_of_the_lowest_empty_state_percent": {"Np 5f": 58, "S 3p": 35, "the rest": 7}}, "ground_state": {"method": "r²SCAN", "program": "our DFT code", "energy_above_hull_meV_per_atom": 46, "magnetic_order": "antiferromagnetic"}, "notes_on_the_results": {"notes": ["Part of Np 6d lies far down, among the s bands, which pull its lower mark down to −11.5 eV, and can pull its centre too, which comes out at −3.99 eV, so neither is given as a value."]}, "run_times": {"this_property": ["Our DFT code, r²SCAN single point with density of states (22 atoms, 60 k-points, 432-point k-mesh for the density of states, spin-polarised): 7.7 min on 16 vCPUs (Intel Xeon)."]}}